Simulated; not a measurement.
{"formula": "NaLiF2", "space_group": "R-3m", "property": "spin–orbit splittings at the band edges", "method": {"name": "r²SCAN with spin–orbit coupling", "program": "dft", "known_error": "In our tests on 11 semiconductors with no atom heavier than tellurium, r²SCAN's split-off energies were typically 5% under the measured ones (in Carrier and Wei, arXiv:cond-mat/0403409), while its gaps are usually too narrow, and its spin splittings have had only one test against measurement (Sakano et al., arXiv:1205.3005)."}, "notes": ["The bands, and so the gap, were made self-consistent with spin–orbit coupling, with no atom moved.", "The crystal has an inversion, which with time reversal keeps every level twofold, so no band's spins are split.", "The remaining notes are on the crystal's structure and ground state.", "The gap of a halide in r²SCAN is typically 25 to 35% too narrow, by our tests."], "caution": "Some of these results are doubtful; see the notes after them.", "structure": {"cell": {"a": 3.033, "c": 15.074}, "sites": [["Na", "3a", 0, 0, 0], ["Li", "3b", 0, 0, 0.5], ["F", "6c", 0, 0, 0.2409]], "relaxed_in": "r²SCAN", "starting_structure": "a calculated one from the Alexandria database"}, "values": {"r²SCAN_gap_without_the_coupling_eV": 8.24, "r²SCAN_gap_with_the_coupling_eV": 8.22, "valence_top_at": "Γ", "conduction_bottom_at": "Γ", "valence_spin_splitting_meV": 0, "valence_spin_splitting_coefficient_α_eV_Å": 0, "conduction_spin_splitting_meV": 0, "conduction_spin_splitting_coefficient_α_eV_Å": 0}, "ground_state": {"method": "r²SCAN", "program": "dft", "energy_above_hull_meV_per_atom": 42, "magnetic_order": "none"}, "notes_on_the_results": {"notes": ["Without the coupling, the valence edge at Γ has three levels within 9.0 meV. With it, the second pair of levels there lies 6.3 meV lower than the first, and the third 66 meV lower. The closest fit to one threefold level has a split-off energy of 63 meV. That doesn't count as a value, since without the coupling another level lies only 260 meV beyond them, and may be among those pairs.", "Without the coupling, the conduction edge isn't a threefold level that lies clear of the other bands, so it gets no split-off energy."]}, "run_times": {"this_property": ["r²SCAN+SOC single point with band energies (4 atoms, 256 k-points, with a search for the band edges over many further k-points): 7 s on 4 vCPUs (Intel Xeon)."]}}